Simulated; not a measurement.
{"formula": "MgMn2GaO6", "space_group": "P1", "property": "orbital make-up of the electronic states", "method": {"name": "r²SCAN+U (U = 1.7 eV on Mn), with Löwdin's projections of the states", "program": "our DFT code", "known_error": "In our tests on eleven compounds of Cr to Ni, VASP's U, which acts on other orbitals than our DFT code's, gave the d states 1 to 9 points more of the valence edge, in one made the lowest empty state another band's, and moved the d states' centre up by up to 0.4 eV and the anion's p down by up to 0.6 in the five where those were compared, while another choice of orbitals often changes a share by 10 to 60% of itself."}, "notes": ["Our DFT code projects the states on free atoms' orbitals, made orthogonal by Löwdin's method, and our own script averages over energy, so counts and shares are approximate.", "A shell's centre is the mean energy of the middle 80% of its filled states, over all its element's atoms, and its marks are the means around their 10% and 90% points. Its count includes its share of the bonds, so a formally empty shell has one too.", "What a shell has below the lowest energy that is counted, as in the 2s bands of N, O and F, is left out, so its count can be short.", "Energies are from the Fermi level, and states are counted down to −12 eV, or −17 for Ga 4s. A shell may have gaps between its marks, so its centre is a mean and needn't be a level. Weight in a distant band can pull a mark far out, and the centre too.", "The U lowers the filled states of the shell that it acts on and raises the empty ones, so these figures depend on its size.", "Densities of states are of both spins, and are converged to about 5%, except beside narrow peaks and in dips. Those at the Fermi level are averaged over about 0.1 eV, so beside a steep edge they take in its tail.", "The rest of the states lies in shells that aren't named, such as most elements' outer s, or in no orbital, as between the atoms. Most metals' empty p shells aren't projected on, so their neighbours' counts and shares take in part of that weight.", "The remaining notes are on the crystal's structure and ground state.", "r²SCAN+U can choose the wrong magnetic order, or give one to a crystal that really has none."], "caution": "The crystal's structure or ground state is in some doubt; see the notes after the results.", "structure": {"cell": {"a": 4.923, "b": 5.014, "c": 5.272, "alpha": 63.24, "beta": 89.88, "gamma": 61.14}, "sites": [["Mg", "1a", 0, 0, 0], ["Mn", "1a", 0.2094, 0.579, 0.617], ["Mn", "1a", 0.7154, 0.5667, 0.1311], ["Ga", "1a", 0.5073, 0.9841, 0.5192], ["O", "1a", 0.1256, 0.0507, 0.3478], ["O", "1a", 0.3115, 0.1129, 0.8124], ["O", "1a", 0.43, 0.4586, 0.34], ["O", "1a", 0.5849, 0.4854, 0.8321], ["O", "1a", 0.8154, 0.7589, 0.3386], ["O", "1a", 0.9238, 0.7484, 0.8286]], "relaxed_in": "r²SCAN+U (U = 1.7 eV on Mn)", "starting_structure": "a calculated one from the Alexandria database"}, "values": {"filled_shells": {"Mn 3d": {"electrons_per_atom": 4.8, "centre_eV": -4.66, "lower_mark_eV": -6.8, "upper_mark_eV": -2.0}, "Ga 4s": {"electrons_per_atom": 0.5, "centre_eV": -6.93, "lower_mark_eV": -8.0, "upper_mark_eV": -3.9}, "Ga 4p": {"electrons_per_atom": 0.7, "centre_eV": -5.17, "lower_mark_eV": -6.9, "upper_mark_eV": -2.9}, "O 2p": {"electrons_per_atom": 5.1, "centre_eV": -3.93, "lower_mark_eV": -6.6, "upper_mark_eV": -1.9}}, "states_at_the_fermi_level_per_eV_per_atom": 0.018, "mean_states_per_eV_per_atom_in_ranges_from_the_fermi_level": {"−1.5 to 0 eV": 0.075, "−0.3 to 0 eV": 0.047, "0 to 0.3 eV": 0.038, "0 to 1.5 eV": 0.12}, "shares_at_the_fermi_level_percent": {"Mn 3d": 49, "O 2p": 44, "the rest": 6}, "states_at_the_fermi_level_per_eV_per_atom_of_its_element": {"Mn 3d": 0.043, "Ga 4s": 0.0, "Ga 4p": 0.001, "O 2p": 0.013}}, "ground_state": {"method": "r²SCAN+U", "program": "our DFT code", "energy_above_hull_meV_per_atom": 44, "magnetic_order": "ferromagnetic", "kind_of_order_is_decided_in_this_method": false}, "notes_on_the_results": {"notes": ["Within 1.5 eV of the Fermi level the density of states, per eV and atom and averaged over about 0.1 eV, is highest (0.30) at the lower end of that range. Unaveraged, it is under 0.002, as in a gap or a very light band, from about −1.33 to −0.93 eV.", "The remaining notes are on the crystal's structure and ground state.", "The gap depends on the magnetic order: on the k-points of the final runs in r²SCAN+U, an order with opposed spins at +5.9 meV per Mn has a gap of about 0.5 eV, where the given order has none.", "The electrons with a U may settle in several states, and this is the lowest that a search found in this cell.", "The crystal comes out as a metal with its U, which suits insulators: a U favours moments, and an order of charges or orbitals that would open a gap can be missed."]}, "run_times": {"this_property": ["Our DFT code, r²SCAN+U single point with density of states (10 atoms, 720 k-points, 4,080-point k-mesh for the density of states, spin-polarised): 4.4 min on 16 vCPUs (AMD EPYC)."]}}